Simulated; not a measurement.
{"formula": "LaAu2Ge2", "space_group": "I4/mmm", "property": "sound speeds, the Debye temperature, and rough estimates of the thermal conductivity", "method": {"name": "Christoffel's equation for sound, starting from the crystal as relaxed in optB86b-vdW", "program": "VASP 6.6.1", "run_in": "optB86b-vdW", "by_quantity": ["Debye temperature, longitudinal speed of sound, transverse speed of sound: optB86b-vdW, from the elastic constants"], "in_general": "The elastic constants, from strained cells in the ground state's own method, give the speeds and the Debye temperature. Cahill's model gives the conductivity of a glass, and Slack's formula a rough one for the crystal, with no scattering calculated and the anharmonicity guessed from Poisson's ratio. In our test on 51 measured crystals, with r²SCAN's elastic constants, Slack's was typically off by a factor of 2.6, either way. The ground state's own program gives the stresses. Our own scripts fit the elastic constants to them, and apply the published formulas."}, "caution": "Some of these results are doubtful; see the notes after them.", "structure": {"cell": {"a": 4.467, "c": 10.467}, "sites": [["La", "2a", 0, 0, 0], ["Au", "4d", 0, 0.5, 0.25], ["Ge", "4e", 0, 0, 0.3821]], "relaxed_in": "optB86b-vdW", "starting_structure": "a calculated one from the Alexandria database"}, "values": {"longitudinal_sound_speed_of_a_polycrystal_in_km/s": 3.59, "shear_sound_speed_of_a_polycrystal_in_km/s": 1.75, "Debye_mean_of_the_sound_speeds_in_km/s": 1.95, "highest_sound_speed_in_any_direction_in_km/s": 3.82, "lowest_sound_speed_in_any_direction_in_km/s": 1.41, "acoustic_impedance_of_a_polycrystal_in_MRayl": 38.7, "Debye_temperature_from_the_elastic_constants_in_K": 211, "least_lattice_thermal_conductivity_at_300_K_by_Cahill's_model_in_W/(m_K)": 0.5, "lattice_thermal_conductivity_at_300_K_by_Slack's_formula_in_W/(m_K)": null}, "notes_on_the_results": {"notes": ["Sound, from the elastic constants by VASP's optB86b-vdW: in a polycrystal 3.59 km/s lengthwise and 1.75 in shear, from a bulk modulus of 94.6 GPa, a shear modulus of 33.0 GPa and a density of 10.78 g/cm³. Its acoustic impedance is 38.7 MRayl.", "The three waves' speeds in km/s are 3.57, 2.00 and 1.48 along a; 3.65, 2.00 and 2.00 along c. Over all directions they range from 1.41 to 3.82.", "Debye temperature: 211 K, from a mean speed of 1.95 km/s, which is over the single crystal's directions and weights the slowest waves most.", "Cahill's model gives 0.50 W/(m K) at 300 K for the conductivity that its lattice would have as a glass, which is roughly the least that it could have.", "In optB86b-vdW it is a metal, whose electrons carry and scatter heat, so Slack's estimate is left out.", "A strain moves atoms by up to 0.14 Å, so a constant may depend on the strain's size."]}, "run_times": {"this_calculation": ["The learned potential PET-OMat, finite-difference Hessian to precondition DFT's relaxation, 5 runs (5 atoms): 7 to 17 s each on 4 vCPUs (Intel Xeon), summing to 60 s.", "VASP, optB86b-vdW relaxation in a fixed cell for the elastic constants, 5 runs (5 atoms, 15×15×15 k-mesh): from 5.6 min (2 steps) to 2.8 h (12 steps) on 16 vCPUs, summing to 4.6 h.", "VASP, optB86b-vdW single point for the elastic constants (5 atoms, 15×15×15 k-mesh): 3.5 min on 16 vCPUs (Intel Xeon).", "Together these used 75 vCPU-hours."]}}